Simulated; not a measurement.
{"material": "amorphous Zr₀.₉Ga₀.₁O₁.₉₅ on GaN", "family": "amorphous insulators on GaN and silicon carbide", "design": {"channel": "GaN", "host": "Zr", "guest": "Ga", "share": 0.1, "nitrogen": 0}, "what": "one cell of amorphous Zr₀.₉Ga₀.₁O₁.₉₅", "formula": "Ga4Zr31O68", "method": "Quenched from the melt with the learned potential PET-MAD, which also gave the vibrations, and relaxed with its cell in r²SCAN (our DFT code). The gap with vibrations is from one snapshot, so its difference from the gap at rest is noisy. A gap is at Γ. It passes over one filled level for every 20 anions, and up to as many empty ones that are spread over fewer than ten atoms. The optical permittivity is from r²SCAN in VASP.", "check_against_measurements": {"summary": "Barriers for holes were compared with 18 photoemission values from three groups, mostly of simple oxides on GaN. A change of insulator within one group's values was 0.63 eV off, against 1.03 eV for predicting no change, but among the metal oxides alone it was hardly better than predicting no change. Barriers for electrons failed the same check (1.6 eV off, no better than no change), and oxynitrides, the interface's own dipole and the other properties are unchecked.", "properties": {"barrier for holes": {"bar": "missed, with an error in a change of 0.63 eV, where 0.5 was allowed and predicting no change gives 1.03", "least_change_taken_as_resolved": "0.65 eV"}}, "failed": {"barrier for electrons": "an error in a change of 1.63 eV, against a bar of 0.50 and 1.60 for predicting no change"}}, "known_limit": "Against 12 measured cases on GaN and SiC, ten of this method's conduction edges were within about 0.8 eV, as often high as low. MgO's was about 3 eV too low, and that of an oxide of Al and Ti 1.5 eV too high. So a change in the barrier for electrons between insulators was no better than predicting none.", "caveats": ["By our own rule, a cell is partly crystallised if its cations' strongest Bragg peak is over half a perfect crystal's. Glassy ones have 0.15 to 0.4 of it, and some lie between.", "The hybrid's gaps of these glasses can miss those of real films by about 2 eV either way. Silica's is 9.9 eV against a measured 8.9 (Afanas'ev and Stesmans, 2000), and MgO's barriers on GaN are 2.3 eV for holes and 0.1 for electrons, against a measured 1.2 and 2.8 (Supardan and colleagues, 2019)."], "quench_ps": 13.8, "partly_crystallised": false, "density_g_cm3": 4.983, "optical_permittivity_zz": 4.202, "gap_ev": {"r2scan": 4.306, "hse06": 5.391, "dielectric_dependent_pbe0": 6.044, "dielectric_dependent_pbe0_with_vibrations": 5.747}, "cations": {"Ga": {"anions_around": 4.5, "median_bond_angstrom": 1.867}, "Zr": {"anions_around": 6.258, "median_bond_angstrom": 2.115}}, "largest_force_left_ev_angstrom": 0.022, "structure_from_learned_potential": {"lattice_angstrom": [[11.244, 0.0, 0.0], [0.0, 11.244, 0.0], [0.0, 0.0, 11.244]], "sites_fractional": [["Ga", 0.0124, 0.2246, 0.6472], ["Zr", 0.15, 0.1782, 0.9145], ["O", 0.9914, 0.9386, 0.1524], ["O", 0.5699, 0.8387, 0.1158], ["O", 0.5478, 0.72, 0.3076], ["O", 0.9149, 0.0797, 0.6555], ["O", 0.6684, 0.8457, 0.8257], ["Zr", 0.8224, 0.192, 0.9957], ["O", 0.3775, 0.0099, 0.6945], ["O", 0.8558, 0.9582, 0.3766], ["Ga", 0.6071, 0.3511, 0.1916], ["O", 0.4429, 0.4261, 0.0175], ["Zr", 0.1142, 0.2315, 0.3942], ["O", 0.0503, 0.3778, 0.2961], ["Zr", 0.9212, 0.4227, 0.8007], ["Zr", 0.486, 0.7616, 0.4803], ["Zr", 0.8945, 0.073, 0.2426], ["O", 0.894, 0.8683, 0.8501], ["O", 0.2718, 0.3352, 0.4126], ["O", 0.6342, 0.6569, 0.965], ["Zr", 0.9845, 0.9998, 0.5074], ["O", 0.1119, 0.1318, 0.5491], ["Zr", 0.2453, 0.8972, 0.7016], ["O", 0.7295, 0.4181, 0.8148], ["O", 0.7935, 0.7294, 0.3038], ["Zr", 0.9929, 0.5381, 0.3636], ["O", 0.2781, 0.5795, 0.8658], ["O", 0.22, 0.8357, 0.268], ["O", 0.0642, 0.5278, 0.7294], ["O", 0.516, 0.001, 0.9543], ["O", 0.6378, 0.5124, 0.142], ["Ga", 0.1531, 0.4728, 0.6026], ["O", 0.5204, 0.5286, 0.7996], ["Zr", 0.1862, 0.7568, 0.4351], ["O", 0.9755, 0.0929, 0.9501], ["Zr", 0.9597, 0.7544, 0.1771], ["Zr", 0.4013, 0.7984, 0.2197], ["O", 0.2707, 0.514, 0.2242], ["O", 0.3136, 0.4946, 0.6038], ["O", 0.6619, 0.3817, 0.5726], ["O", 0.0689, 0.0506, 0.3316], ["Zr", 0.6045, 0.4596, 0.9562], ["Zr", 0.5691, 0.0361, 0.1487], ["O", 0.7054, 0.1658, 0.5161], ["O", 0.3471, 0.6839, 0.3751], ["O", 0.0626, 0.2861, 0.7912], ["Zr", 0.4049, 0.231, 0.3317], ["O", 0.401, 0.7873, 0.8071], ["O", 0.6137, 0.0183, 0.3149], ["O", 0.8137, 0.7493, 0.0728], ["O", 0.3879, 0.9743, 0.1856], ["O", 0.4781, 0.4019, 0.3163], ["Zr", 0.3108, 0.5327, 0.0512], ["O", 0.1859, 0.0166, 0.0286], ["Zr", 0.6927, 0.2295, 0.6904], ["Zr", 0.1963, 0.0038, 0.2018], ["O", 0.9622, 0.5651, 0.188], ["O", 0.8667, 0.3145, 0.6584], ["O", 0.061, 0.7554, 0.0251], ["Zr", 0.788, 0.9646, 0.7294], ["O", 0.3203, 0.1872, 0.8795], ["O", 0.023, 0.7299, 0.3553], ["Zr", 0.5255, 0.8184, 0.9279], ["O", 0.6261, 0.0428, 0.6798], ["O", 0.7219, 0.3093, 0.2944], ["O", 0.774, 0.6392, 0.7188], ["O", 0.1498, 0.574, 0.462], ["O", 0.5226, 0.6233, 0.5914], ["Zr", 0.3397, 0.4951, 0.3824], ["Zr", 0.3799, 0.6167, 0.7216], ["Zr", 0.7947, 0.7161, 0.8819], ["O", 0.0678, 0.3522, 0.5387], ["O", 0.1304, 0.512, 0.0198], ["O", 0.7681, 0.1317, 0.8336], ["O", 0.2496, 0.1599, 0.2763], ["O", 0.853, 0.4916, 0.4483], ["O", 0.1424, 0.0153, 0.7997], ["O", 0.8647, 0.8698, 0.5847], ["O", 0.1511, 0.2804, 0.0591], ["O", 0.9289, 0.2236, 0.1538], ["O", 0.3825, 0.7012, 0.0716], ["Zr", 0.0515, 0.9251, 0.9347], ["Zr", 0.5729, 0.0333, 0.4898], ["Ga", 0.7869, 0.8231, 0.4402], ["Zr", 0.1013, 0.6328, 0.8843], ["O", 0.5429, 0.2574, 0.7751], ["O", 0.6738, 0.3075, 0.0336], ["O", 0.4232, 0.9172, 0.4436], ["O", 0.9234, 0.1897, 0.4079], ["O", 0.1291, 0.8882, 0.547], ["O", 0.5108, 0.2062, 0.1825], ["Zr", 0.6703, 0.6879, 0.1721], ["Zr", 0.7919, 0.3169, 0.4475], ["O", 0.6413, 0.8493, 0.5082], ["O", 0.7524, 0.0661, 0.1143], ["Zr", 0.0252, 0.3876, 0.1131], ["O", 0.922, 0.5858, 0.8967], ["Zr", 0.4583, 0.1087, 0.8154], ["Zr", 0.6518, 0.5247, 0.6732], ["O", 0.1426, 0.792, 0.8139], ["O", 0.9144, 0.3535, 0.9661], ["O", 0.3091, 0.747, 0.5941], ["O", 0.4571, 0.1644, 0.4782]]}, "structure_after_r2scan": {"lattice_angstrom": [[11.303, -0.036, 0.145], [-0.036, 11.251, -0.373], [0.145, -0.373, 11.008]], "sites_fractional": [["Ga", 0.0135, 0.2154, 0.6506], ["Zr", 0.1565, 0.1805, 0.9126], ["O", 0.9966, 0.9476, 0.1365], ["O", 0.5693, 0.8415, 0.1228], ["O", 0.5523, 0.717, 0.3087], ["O", 0.9187, 0.0711, 0.6496], ["O", 0.6712, 0.8505, 0.8322], ["Zr", 0.8327, 0.1973, 0.0024], ["O", 0.396, 0.0008, 0.6926], ["O", 0.867, 0.9269, 0.3482], ["Ga", 0.6063, 0.3522, 0.193], ["O", 0.4337, 0.4224, 0.0072], ["Zr", 0.0987, 0.2349, 0.3881], ["O", 0.0176, 0.3929, 0.3151], ["Zr", 0.9257, 0.4232, 0.8102], ["Zr", 0.4858, 0.757, 0.4839], ["Zr", 0.8908, 0.0727, 0.2419], ["O", 0.8956, 0.8737, 0.8484], ["O", 0.2607, 0.3329, 0.4083], ["O", 0.6373, 0.6609, 0.9668], ["Zr", 0.9936, 0.9833, 0.4981], ["O", 0.1082, 0.1283, 0.5368], ["Zr", 0.2546, 0.8966, 0.7046], ["O", 0.7389, 0.4268, 0.808], ["O", 0.7959, 0.6953, 0.3181], ["Zr", 0.9591, 0.5639, 0.3754], ["O", 0.28, 0.5789, 0.8613], ["O", 0.2203, 0.8347, 0.2675], ["O", 0.0615, 0.5271, 0.7301], ["O", 0.5142, 0.9985, 0.9603], ["O", 0.6324, 0.5061, 0.1319], ["Ga", 0.1463, 0.4757, 0.5932], ["O", 0.528, 0.527, 0.7872], ["Zr", 0.1898, 0.7528, 0.4326], ["O", 0.9836, 0.0982, 0.9468], ["Zr", 0.9573, 0.7698, 0.1877], ["Zr", 0.4077, 0.812, 0.2341], ["O", 0.2499, 0.4992, 0.2185], ["O", 0.3064, 0.5005, 0.5878], ["O", 0.6568, 0.3686, 0.5795], ["O", 0.0652, 0.0457, 0.3284], ["Zr", 0.5958, 0.4324, 0.9393], ["Zr", 0.5783, 0.0349, 0.148], ["O", 0.7014, 0.1629, 0.5147], ["O", 0.3483, 0.6755, 0.367], ["O", 0.0633, 0.285, 0.7969], ["Zr", 0.3923, 0.2227, 0.3225], ["O", 0.4088, 0.7803, 0.806], ["O", 0.624, 0.0157, 0.317], ["O", 0.8118, 0.7603, 0.0877], ["O", 0.3881, 0.9863, 0.1947], ["O", 0.469, 0.3973, 0.3104], ["Zr", 0.3064, 0.5339, 0.0486], ["O", 0.1947, 0.0191, 0.0205], ["Zr", 0.6995, 0.2328, 0.698], ["Zr", 0.1968, 0.9997, 0.1955], ["O", 0.9671, 0.5781, 0.193], ["O", 0.8697, 0.306, 0.6603], ["O", 0.0587, 0.7608, 0.0283], ["Zr", 0.7886, 0.9644, 0.7329], ["O", 0.3267, 0.1861, 0.8699], ["O", 0.0201, 0.7473, 0.3682], ["Zr", 0.5275, 0.8112, 0.9328], ["O", 0.6258, 0.0541, 0.6878], ["O", 0.7215, 0.3226, 0.2975], ["O", 0.7808, 0.6497, 0.719], ["O", 0.1279, 0.5792, 0.4627], ["O", 0.5323, 0.6174, 0.5807], ["Zr", 0.3289, 0.4901, 0.3742], ["Zr", 0.3867, 0.6098, 0.7178], ["Zr", 0.7979, 0.7219, 0.887], ["O", 0.0651, 0.3441, 0.5451], ["O", 0.1266, 0.5172, 0.0142], ["O", 0.778, 0.1331, 0.8354], ["O", 0.2339, 0.1658, 0.2608], ["O", 0.8322, 0.5009, 0.4835], ["O", 0.146, 0.017, 0.7921], ["O", 0.8616, 0.8676, 0.5765], ["O", 0.1564, 0.2927, 0.0593], ["O", 0.939, 0.2214, 0.1597], ["O", 0.3839, 0.6981, 0.0811], ["Zr", 0.0527, 0.9284, 0.9346], ["Zr", 0.5674, 0.038, 0.4912], ["Ga", 0.779, 0.8197, 0.4371], ["Zr", 0.1036, 0.6368, 0.8865], ["O", 0.5586, 0.2676, 0.8121], ["O", 0.6747, 0.2992, 0.0313], ["O", 0.4215, 0.9033, 0.4218], ["O", 0.9117, 0.1815, 0.4045], ["O", 0.139, 0.8885, 0.5513], ["O", 0.516, 0.2028, 0.1821], ["Zr", 0.668, 0.6791, 0.169], ["Zr", 0.792, 0.3186, 0.4518], ["O", 0.6353, 0.8572, 0.5132], ["O", 0.7566, 0.0694, 0.1109], ["Zr", 0.0309, 0.3997, 0.1244], ["O", 0.9219, 0.5927, 0.9006], ["Zr", 0.472, 0.1058, 0.8237], ["Zr", 0.6663, 0.5313, 0.6582], ["O", 0.152, 0.7938, 0.8167], ["O", 0.9138, 0.3643, 0.981], ["O", 0.3173, 0.7449, 0.59], ["O", 0.4444, 0.1573, 0.4676]]}, "run_times": ["r²SCAN and HSE06 on the channel's crystal in our DFT code (4 atoms): 11 s on 16 vCPUs (Intel Xeon).", "melt, quench and vibrations of the glass with PET-MAD, 6 runs (103 atoms): 2,707 to 3,228 s each on 4 vCPUs (AMD EPYC).", "r²SCAN relaxation of the glass in our DFT code, 6 runs (103 atoms): 132 to 308 s each on 16 vCPUs (AMD EPYC).", "levels of the glass in our DFT code, once with HSE06 and twice with dielectric-dependent PBE0, 6 runs (103 atoms): 269 to 403 s each on 16 vCPUs (AMD EPYC, Intel Xeon).", "melt and quench of the insulator on the channel with PET-MAD, 10 runs (286 atoms): 1,227 to 2,098 s each on 16 vCPUs (AMD EPYC).", "r²SCAN relaxation of the stack in our DFT code, 10 runs (376 atoms): 314 to 930 s each on 16 vCPUs (Intel Xeon)."]}